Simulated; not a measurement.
{"formula": "Sc2Al", "space_group": "P6_3/mmc", "property": "relaxed structure and ground state", "method": {"name": "MS2", "program": "VASP 6.6.1", "in_general": "The crystal is relaxed with density functional theory in VASP, a plane-wave PAW code, using MS2, a meta-GGA functional, with spin. DFT starts from a learned potential's guess (PET-MAD or PET-OMat) where that lies near the starting structure, and from the starting structure too where the guess goes far. A few collinear magnetic orders are tried wherever a moment survives, and the relaxation keeps the starting symmetry unless such an order lowers it. All this is at 0 K, for perfectly ordered crystals, without zero-point energy, spin–orbit coupling, a Hubbard U or long-range dispersion forces. VASP gives the energies, forces and stresses, and our own optimiser moves the atoms and the cell, with the stress corrected for the finite cutoff. In our tests, runs on one structure settled in states up to 0.17 eV per atom apart, and volumes were up to 8% too small.", "caveats": ["In our tests on magnetic metals, MS2's runs in VASP on one structure settled in states up to 0.17 eV per atom apart."]}, "values": {"volume_Å3_per_atom": 21.2, "density_g_per_cm3": 3.05, "formation_energy_eV_per_atom": -0.357, "band_gap_eV": 0.0, "magnetic_order": "ferromagnetic", "net_spin_moment_μB_per_formula_unit": 0.35, "largest_atomic_spin_moment_μB": 0.14}, "structure": {"cell": {"a": 4.872, "c": 6.187}, "sites": [["Sc", "2a", 0, 0, 0], ["Sc", "2c", "1/3", "2/3", 0.25], ["Al", "2d", "1/3", "2/3", 0.75]], "relaxed_in": "MS2", "starting_structure": "a calculated one from the Materials Project", "before_relaxation": {"space_group": "P6_3/mmc", "cell": {"a": 4.893, "c": 6.161}, "sites": [["Sc", "2a", 0, 0, 0], ["Sc", "2c", "1/3", "2/3", 0.25], ["Al", "2d", "1/3", "2/3", 0.75]]}}, "notes_on_the_results": {"notes": ["Relaxed Sc₂Al: space group P6_3/mmc, 6 atoms in the primitive cell, 21.20 Å³ per atom, 3.05 g/cm³", "Neighbours: Sc1 has 8 Sc (2 at 3.09 and 6 at 3.21 Å) and 6 Al at 3.21 Å. Sc2 has 5 Al (3 at 2.81 and 2 at 3.09 Å) and 6 Sc at 3.21 Å. Al has 11 Sc (3 at 2.81, 2 at 3.09 and 6 at 3.21 Å).", "Formation energy: −0.357 eV per atom, from hcp Sc (space group P6_3/mmc, ferromagnetic in MS2, unlike the real metal) and fcc Al (space group Fm-3m).", "Magnetism: undecided, since the lowest states are too close to rank with confidence. One has no moments, and the results here are for another, which is ferromagnetic, with a net moment of 0.35 μB per formula unit (μ₀M = 0.065 T). The moments within atomic spheres, whose radii are about 0.4 of each atom's shortest bond and so grow with it, are Sc1 0.14, Sc2 0.09 μB. DFT often gives a metal weak moments that the real one lacks, so these may not be real.", "No state is clearly lower than this one, of those found from seven collinear starts. On the structure relaxed from parallel spins, rougher runs with fewer k-points give the states these energies in meV per Sc: parallel, 0; no moments, +0.1. With the full k-points, and relaxed only where that promised a gain, the best other state lies 0.3 meV per Sc higher. One rougher run, whose opposed spins are slight within the atomic spheres, ended level with parallel spins, and isn't counted among the other states.", "Band gap (MS2): none, so it is a metal. The density of states at the Fermi level, averaged over about 0.1 eV, is 1.16 per eV per atom. Its spin polarisation is 29%, in favour of the majority spin."]}, "run_times": {"this_calculation": ["VASP, MS2 single point, 23 runs: from 48 s (6 atoms, 245 k-points, light settings) to 19 min (12 atoms, 144 k-points, spin-polarised, light settings) on 4 vCPUs, summing to 2.5 h.", "The learned potential PET-OMat, finite-difference Hessian to precondition DFT's relaxation, 3 runs (6 atoms): 9 to 12 s each on 4 vCPUs (AMD EPYC), summing to 31 s.", "VASP, MS2 relaxation (6 atoms, 180 k-points, 3 steps): 5.3 min on 4 vCPUs (AMD EPYC).", "VASP, MS2 relaxation, 2 runs (6 atoms, 448 k-points, 3 steps): 2.5 min and 13 min (spin-polarised) on 16 vCPUs (AMD EPYC).", "VASP, MS2 single point with band energies (6 atoms, 448 k-points, bands at 104 k-points, spin-polarised): 6.3 min on 16 vCPUs (AMD EPYC).", "Together these used 16 vCPU-hours."]}}